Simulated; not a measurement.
{"formula": "CsMgBiPo3", "space_group": "P2_1/m", "property": "Bader charges", "method": {"name": "r²SCAN+rVV10, with Bader's analysis of the density", "program": "our DFT code", "known_error": "In our tests on over 100 crystals, our DFT code's and VASP's mean charges of an element differed by 0.01 e in the median, and by about 0.3 e at most, in perchlorates, where our DFT code's match a calculation with all the electrons."}, "notes": ["Sites are numbered by element in the order of the structure's list, and are given only where an element's atoms differ by 0.05 e or more.", "A Bader charge is not an oxidation state: in a salt it's usually smaller, and in an alloy it also counts how the atoms share the space.", "Our own script averages the atoms' charges, and gives any maximum of the density on a bond between two like atoms of a non-metal or metalloid to those atoms.", "The values leave out spin–orbit coupling.", "The remaining notes are on the crystal's structure and ground state.", "Nearly all the compounds of Po from which the hull is built are copies of like elements' compounds, so a missing competing phase is likelier than usual.", "The ground state's two gaps alone don't show whether spin–orbit coupling has inverted the bands.", "Without spin–orbit coupling, the gap in r²SCAN+rVV10 of a compound of Pb, Bi or Po can be far wider than the real one, as it is in PbTe and Bi₂Te₃.", "With spin–orbit coupling a gap in r²SCAN+rVV10 is usually too narrow, unless the bands are inverted, so it needn't be nearer the real one than the gap without."], "structure": {"cell": {"a": 10.318, "b": 4.663, "c": 11.065, "beta": 109.37}, "sites": [["Cs", "2e", 0.2188, 0.25, 0.2558], ["Mg", "2e", 0.0827, 0.25, 0.6155], ["Bi", "2e", 0.674, 0.25, 0.1199], ["Po", "2e", 0.1102, 0.25, 0.8828], ["Po", "2e", 0.5232, 0.25, 0.8319], ["Po", "2e", 0.7907, 0.25, 0.4569]], "relaxed_in": "r²SCAN+rVV10", "starting_structure": "a guess, made by putting other elements into another crystal's structure, with its cell estimated from like compounds, by learned potentials and a fit to DFT's volumes"}, "values": {"mean_charges_e": {"Cs": 0.76, "Mg": 1.56, "Bi": 0.66, "Po": -0.99}, "charges_of_unlike_sites_e": {"Po1": -0.94, "Po2": -0.58, "Po3": -1.46}, "mean_basin_volumes_Å3": {"Cs": 40.8, "Mg": 8.0, "Bi": 29.0, "Po": 54.8}}, "ground_state": {"method": "r²SCAN+rVV10", "program": "our DFT code", "energy_above_hull_meV_per_atom": 12, "magnetic_order": "none"}, "notes_on_the_results": {"notes": ["The basins leave out 4% of the cell, where the density is under 0.001 electrons per bohr³."]}, "run_times": {"this_property": ["Our DFT code, r²SCAN+rVV10 single point with Bader charges (12 atoms, 72 k-points): 11 s on 16 vCPUs (AMD EPYC)."]}}